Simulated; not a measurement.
{"formula": "K4IO5", "space_group": "I4", "property": "refractive index and optical absorption", "method": {"name": "r²SCAN by independent particles, moved to HSE06's gap, without excitons, local fields, phonons or spin–orbit coupling", "program": "dft", "known_error": "We have no test on magnets, and in our tests on 54 other crystals with direct gaps over 1.2 eV, it missed the refractive index measured below the gap by 3% on average."}, "notes": ["In a magnet one shift for all transitions is crude, and those within an ion's own shell, which colour many such crystals, are missing. If p, d or f levels of I form a band edge, spin–orbit coupling mixes them, which can brighten a weak or forbidden transition, though not one that parity forbids.", "The onsets share the error of HSE06's gap. We have no test on such magnets, and in our tests on 44 magnetic insulators of 3d metals HSE06 missed the measured gap by 0.7 eV on average.", "The remaining notes are on the crystal's structure and ground state.", "r²SCAN can choose the wrong magnetic order, or give one to a crystal that really has none."], "caution": "Some of these results are doubtful; see the notes after them.", "structure": {"cell": {"a": 8.022, "c": 5.549}, "sites": [["K", "8c", 0.089, 0.2975, 0], ["I", "2a", 0, 0, 0.485], ["O", "2a", 0, 0, 0.1536], ["O", "8c", 0.0759, 0.2316, 0.5051]], "relaxed_in": "r²SCAN", "starting_structure": "a calculated one from the Alexandria database"}, "values": {"refractive_index_at_long_wavelengths": 1.76, "electronic_permittivity": 3.1, "refractive_index_at_589_nm": 1.69, "refractive_index_at_589_nm_by_polarisation": {"across c": 1.72, "along c": 1.65}, "birefringence_at_long_wavelengths": 0.166, "birefringence_at_589_nm": 0.1, "abbe_number": null, "onset_of_direct_absorption_at_1_per_μm_eV": 1.91, "onset_above_band_gap_eV": 0.13, "onset_of_direct_absorption_at_10_per_μm_eV": 3.32, "direct_absorption_at_589_nm_per_μm": 0, "efficiency_of_an_ideal_solar_cell_0.5_μm_thick_by_direct_absorption_percent": 6.6}, "ground_state": {"method": "r²SCAN", "program": "dft", "energy_above_hull_meV_per_atom": 67, "magnetic_order": "antiferromagnetic", "kind_of_order_is_decided_in_this_method": false}, "notes_on_the_results": {"notes": ["Every transition is moved up by 0.84 eV, which makes the least direct gap 1.91 eV, as in HSE06. The band gap in HSE06 is 1.78 eV, and without phonons nothing is absorbed between the two.", "The transition across r²SCAN's least direct gap is weak: its Kane energy 2|p|²/m is 0.11 eV, as a mean over polarisations (0.16 across c and 0.00 along c). No transition at that point up to 3.0 eV higher has a mean Kane energy of 1 eV.", "The polarisations' onsets lie close together: their spread, from where one reaches 1 per μm to where all do, is 0.03 eV.", "Up to 9 eV, the mean ε₂, smoothed by 0.1 eV, has peaks of 1.5 at 3.4 eV, 1.4 at 4.9 eV, 1.9 at 6.9 eV and 4.6 at 7.8 eV.", "The mean index doesn't rise from 656 nm to 486, where it is 2.04 and 1.82, so it has no Abbe number.", "Sunlight (AM1.5G) offers 20.2 mA/cm² above the band gap of 1.78 eV, of which a film 500 nm thick on a mirror, with no reflection at its front, absorbs 5.0 by direct transitions. With only the radiative loss of a perfect absorber with that gap, a film's efficiency would be 6.6%.", "The order of its spins splits polarisations that the given structure makes alike, so the spread of the onsets is unsure, and the birefringence may owe something to that order.", "The remaining notes are on the crystal's structure and ground state.", "The magnetic order is undecided, since the lowest states are too close to rank with confidence.", "The gap depends on the order: in r²SCAN and on the same k-points, another state, with a net moment of 1.0 μB per formula unit, has a gap that is 0.29 eV narrower.", "Where a spin is spread over several atoms, as here, the gap in r²SCAN was typically about half of HSE06's in our tests."]}, "run_times": {"this_property": ["HSE06 single point with band energies (20 atoms, 24 k-points, bands at 4 k-points, spin-polarised): 2.1 min on 16 vCPUs (Intel Xeon).", "r²SCAN single point with independent-particle optics (20 atoms, 128 k-points, 64-point k-mesh for the optics, 154 bands, k·p interpolation between the k-points, spin-polarised): 1.8 min on 16 vCPUs (Intel Xeon).", "r²SCAN single point with independent-particle optics (20 atoms, 128 k-points, 1 k-point for the optics, 28 empty bands, spin-polarised): 77 s on 16 vCPUs (AMD EPYC).", "Together these used 83 vCPU-minutes."]}}